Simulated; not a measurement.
{"formula": "K2SrTiO4", "space_group": "Pmn2_1", "property": "electric field gradients and quadrupole couplings", "method": {"name": "r²SCAN", "program": "dft", "known_error": "In our tests on 74 crystals, 83 quadrupole couplings of various elements lay typically 10% from the measured ones, and within 25% four times in five, though small ones can be far off."}, "notes": ["The gradients are for atoms at rest. Vzz is the tensor's principal value of largest size. A coupling is the size of eQVzz/h, for the isotope's tabulated quadrupole moment Q (Stone, IAEA, INDC(NDS)-0833, 2021). A site's number counts its element's sites in the structure's order.", "The remaining notes are on the crystal's structure and ground state.", "In a wide-gap oxide of Ti, V, Nb, Ta, Mo or W, the gap in r²SCAN is typically 0 to 15% below the measured edge of absorption, by our tests."], "structure": {"cell": {"a": 7.249, "b": 7.293, "c": 5.872}, "sites": [["K", "4b", 0.2366, 0.1541, 0], ["Sr", "2a", 0, 0.3787, 0.4871], ["Ti", "2a", 0, 0.6713, 0.9731], ["O", "2a", 0, 0.4342, 0.0766], ["O", "2a", 0, 0.664, 0.6658], ["O", "4b", 0.2135, 0.7913, 0.0546]], "relaxed_in": "r²SCAN", "starting_structure": "a calculated one from the Alexandria database"}, "values": {"sites": {"K": {"Vzz_1e21_V_per_m2": -3.05, "asymmetry": 0.72, "isotope": "39K", "quadrupole_coupling_size_MHz": 4.45, "highest_NQR_line_MHz": 2.41}, "Sr": {"Vzz_1e21_V_per_m2": 3.53, "asymmetry": 0.26, "isotope": "87Sr", "quadrupole_coupling_size_MHz": 26.1, "highest_NQR_line_MHz": 4.32}, "Ti": {"Vzz_1e21_V_per_m2": 2.0, "asymmetry": 0.61, "Vzz_axis": "at 18° to its shortest bond (to O)", "isotope": "49Ti", "quadrupole_coupling_size_MHz": 11.9, "highest_NQR_line_MHz": 2.46}, "O1": {"Vzz_1e21_V_per_m2": 0.63, "asymmetry": 0.02, "isotope": "17O", "quadrupole_coupling_size_MHz": 0.392, "highest_NQR_line_MHz": 0.118}, "O2": {"Vzz_1e21_V_per_m2": 0.84, "asymmetry": 0.28, "isotope": "17O", "quadrupole_coupling_size_MHz": 0.517, "highest_NQR_line_MHz": 0.153}, "O3": {"Vzz_1e21_V_per_m2": 0.67, "asymmetry": 0.53, "isotope": "17O", "quadrupole_coupling_size_MHz": 0.417, "highest_NQR_line_MHz": 0.119}}}, "ground_state": {"method": "r²SCAN", "program": "dft", "energy_above_hull_meV_per_atom": 60, "magnetic_order": "none"}, "run_times": {"this_property": ["r²SCAN single point with electric field gradients (16 atoms, 120 k-points): 59 s on 4 vCPUs (Intel Xeon)."]}}